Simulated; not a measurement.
{"material": "amorphous Hf₇₉Ta₁₆La₅ oxide", "family": "amorphous high-κ oxides", "design": {"base": "Hf", "second": "La", "second_percent": 5, "third": "Ta", "third_percent": 16, "fourth": null, "fourth_percent": 0, "nitrogen": 0}, "nominal_atomic_percent": {"Hf": 25.86, "La": 1.64, "O": 67.27, "Ta": 5.24}, "method": "One cell of this glass, which learned potentials quenched from the melt and DFT then relaxed. One cell's values scatter about the glass's. Springs kept the hot anions from pairing. So fast a quench leaves more disorder than a real glass has, and the composition may really crystallise or unmix. VASP then calculated the cells in r²SCAN+rVV10 at one k-point, without spin. A cell counts as relaxed if no force is over 0.15 eV/Å. A learned potential proposes how the ions follow a strain or a field, and directions in which it slides are pinned. That can leave one cell's modulus a fifth too high. The moduli are Voigt's averages, an upper bound. Neighbours are counted within 1.32 times the cation's usual distance to its three nearest anions, and their means are over the cations. The mean bond length averages each kind of bond's median. The formation energy is from the elements' crystals and molecules, whose runs had their own cutoff and k-meshes, with no correction. The electrons' responses are plain r²SCAN's. The spectrum is of independent electrons on a finer mesh, with the empty bands raised by HSE06's shift. Tauc's line is fitted where α is 30,000 to 200,000 per cm, and no gap is given where it ends well below the cells' lowest transitions. The index is at 633 nm, from ε∞ in a finite field, with that spectrum's dispersion.", "check_against_measurements": {"summary": "Against measurements on dense films and bulk glasses of oxides and oxynitrides, this method's mean error, and its root-mean-square error in a change, were: density 1% low and 5% (45 cases); Young's modulus 18% low and 21% (29 cases); index 1% high and 3% (34 cases); dielectric constant κ 3% low and 37% (76 cases); Tauc gap 13% low and 23% (31 cases, and 1 with no value). Over amorphous materials of all sorts, they were 1% high and 2% for 50 bond lengths, and 1% high and 13% for 53 coordination numbers. No formation energy or thermal conductivity was compared.", "properties": {"density": {"bar": "met", "least_change_taken_as_resolved": "12%"}, "Young's modulus": {"bar": "missed, with an error in a change of 21% (23% among films), against a bar of 11% and 64% for predicting no change", "least_change_taken_as_resolved": "26%"}, "refractive index": {"bar": "missed, with an error in a change of 4.1% among films, against a bar of 3.5% and 19% for predicting no change", "least_change_taken_as_resolved": "7%"}, "dielectric constant κ": {"bar": "missed, with an error in a change of 37% (45% among films), against a bar of 15% and 90% for predicting no change", "least_change_taken_as_resolved": "57%"}, "Tauc gap": {"bar": "missed, with an error in a change of 23%, against a bar of 9% and 39% for predicting no change", "least_change_taken_as_resolved": "26%"}, "mean bond length": {"bar": "missed, with an error in a change of 2.7% among films, against a bar of 2% and 22% for predicting no change", "least_change_taken_as_resolved": "4%"}, "mean coordination number": {"bar": "missed, with an error in a change of 13% (15% among films), against a bar of 10% and 69% for predicting no change", "least_change_taken_as_resolved": "17%"}}}, "atoms_in_the_cell": {"Hf": 25, "La": 2, "O": 68, "Ta": 6}, "density_g_per_cm3": 9.162, "youngs_modulus_gpa": 153.976, "mean_coordination": 6.303, "mean_bond_length_angstrom": 2.099, "formation_energy_ev_per_atom": -3.631, "static_dielectric_constant": 20.806, "refractive_index": 2.125, "tauc_gap_ev": 5.128, "bulk_modulus_gpa": 130.885, "shear_modulus_gpa": 59.043, "electronic_dielectric_constant": 4.375, "hse06_gap_between_levels_at_gamma_ev": 5.13, "failures": [], "structure_from_the_learned_potential": {"cubic_cell_side_angstrom": 10.836, "positions_angstrom": {"Hf": [[4.586, 0.083, 4.522], [4.779, 8.091, 2.329], [10.433, 2.639, 6.042], [2.912, 5.4, 2.344], [8.117, 3.823, 8.953], [3.887, 8.907, 7.523], [9.416, 10.271, 4.036], [6.104, 5.485, 0.812], [6.786, 6.319, 7.438], [3.059, 3.489, 5.145], [7.198, 8.291, 10.051], [4.077, 6.524, 5.2], [1.498, 9.907, 2.422], [5.699, 3.393, 3.276], [0.999, 2.187, 3.033], [9.008, 0.915, 10.129], [0.116, 5.595, 4.445], [1.242, 8.991, 5.588], [2.564, 6.263, 9.886], [7.523, 7.32, 3.956], [6.784, 10.803, 1.55], [10.322, 6.989, 1.455], [0.292, 8.68, 9.925], [10.681, 6.239, 7.679], [5.849, 0.724, 8.883]], "La": [[8.769, 3.382, 1.91], [3.579, 2.293, 0.585]], "O": [[4.404, 4.731, 6.255], [0.934, 5.987, 2.615], [4.815, 2.465, 9.425], [10.781, 0.456, 2.99], [5.836, 1.878, 7.159], [3.202, 9.181, 1.362], [8.226, 8.804, 5.266], [0.131, 7.151, 5.847], [0.098, 9.021, 1.206], [1.918, 9.961, 10.158], [0.229, 2.764, 1.286], [9.12, 7.801, 10.705], [3.238, 7.191, 3.337], [1.699, 2.144, 9.852], [1.348, 7.364, 8.592], [2.538, 3.453, 2.91], [7.415, 1.905, 9.428], [7.045, 4.702, 2.571], [8.664, 2.785, 7.116], [4.096, 6.47, 0.944], [2.812, 7.825, 6.1], [5.249, 10.065, 2.839], [5.52, 9.495, 8.946], [5.095, 0.414, 0.147], [6.38, 6.514, 9.836], [10.354, 3.65, 3.903], [6.325, 1.812, 2.217], [4.665, 10.168, 6.307], [8.801, 5.637, 8.215], [6.407, 4.391, 7.987], [6.616, 0.409, 4.861], [8.631, 1.116, 1.188], [9.138, 1.3, 5.021], [6.623, 7.089, 2.017], [1.927, 9.962, 7.317], [4.358, 2.087, 4.373], [0.19, 8.942, 3.815], [3.753, 4.929, 8.969], [5.523, 7.7, 4.267], [3.635, 8.011, 9.504], [7.507, 4.279, 10.817], [10.005, 8.341, 8.146], [6.986, 3.184, 4.833], [9.793, 2.857, 9.775], [10.311, 10.04, 6.049], [3.135, 2.685, 7.045], [7.412, 6.203, 5.577], [1.106, 7.08, 0.196], [10.599, 10.714, 9.37], [7.885, 0.045, 7.526], [10.7, 4.626, 6.35], [3.634, 0.16, 8.876], [2.286, 0.893, 2.047], [5.054, 7.238, 6.997], [5.668, 8.875, 0.558], [7.524, 8.149, 7.993], [2.565, 10.008, 4.282], [0.874, 4.959, 8.993], [10.143, 5.095, 0.555], [4.399, 4.909, 3.819], [2.188, 4.592, 0.433], [1.399, 2.266, 5.043], [0.512, 1.572, 7.474], [2.109, 5.302, 4.893], [7.584, 10.328, 10.382], [8.025, 9.613, 2.742], [9.34, 6.565, 3.263], [4.789, 4.045, 1.421]], "Ta": [[1.564, 0.599, 8.671], [4.523, 3.611, 7.92], [0.511, 3.847, 10.538], [8.785, 9.332, 7.021], [7.342, 1.755, 5.931], [3.96, 9.659, 10.458]]}}, "structure_relaxed_by_dft": {"cubic_cell_side_angstrom": 10.781, "positions_angstrom": {"Hf": [[4.554, 0.103, 4.495], [4.742, 8.028, 2.288], [10.363, 2.623, 6.002], [2.883, 5.359, 2.335], [8.08, 3.774, 8.903], [3.892, 8.854, 7.466], [9.356, 10.201, 3.977], [6.054, 5.456, 0.758], [6.784, 6.288, 7.389], [2.986, 3.46, 5.164], [7.187, 8.261, 10.004], [4.032, 6.483, 5.178], [1.522, 9.83, 2.414], [5.604, 3.388, 3.265], [0.996, 2.146, 2.998], [9.03, 0.961, 10.299], [0.092, 5.584, 4.445], [1.22, 8.961, 5.566], [2.589, 6.252, 9.868], [7.484, 7.297, 3.879], [6.684, 10.739, 1.565], [10.293, 6.966, 1.449], [0.291, 8.657, 9.873], [10.628, 6.221, 7.658], [5.893, 0.707, 8.78]], "La": [[8.753, 3.526, 2.007], [3.652, 2.254, 0.613]], "O": [[4.359, 4.696, 6.24], [0.919, 5.94, 2.618], [4.869, 2.437, 9.384], [10.751, 0.409, 2.956], [5.793, 1.905, 7.079], [3.188, 9.13, 1.332], [8.206, 8.744, 5.221], [0.115, 7.135, 5.831], [0.093, 9.003, 1.188], [1.928, 9.935, 10.101], [0.166, 2.675, 1.257], [9.124, 7.732, 10.609], [3.191, 7.164, 3.313], [1.726, 2.158, 9.826], [1.357, 7.346, 8.567], [2.53, 3.415, 2.918], [7.465, 1.827, 9.4], [6.935, 4.725, 2.562], [8.586, 2.775, 7.051], [4.042, 6.463, 0.897], [2.783, 7.791, 6.079], [5.185, 9.971, 2.833], [5.551, 9.445, 8.889], [5.133, 0.394, 0.095], [6.351, 6.491, 9.749], [10.318, 3.625, 3.904], [5.969, 1.765, 2.169], [4.677, 10.143, 6.276], [8.764, 5.6, 8.194], [6.381, 4.369, 7.944], [6.597, 0.401, 4.739], [8.456, 1.178, 1.392], [9.087, 1.292, 4.952], [6.602, 7.065, 1.921], [1.911, 9.938, 7.277], [4.322, 2.1, 4.435], [0.18, 8.844, 3.775], [3.76, 4.889, 8.974], [5.497, 7.601, 4.207], [3.656, 7.975, 9.417], [7.437, 4.208, 10.767], [9.98, 8.349, 8.086], [6.993, 3.176, 4.723], [9.762, 2.844, 9.702], [10.248, 10.031, 5.978], [3.071, 2.651, 7.073], [7.431, 6.187, 5.538], [1.14, 7.064, 0.225], [10.55, 10.709, 9.384], [7.738, 0.057, 7.395], [10.644, 4.606, 6.341], [3.646, 0.15, 8.807], [2.314, 0.875, 2.044], [5.05, 7.208, 6.925], [5.645, 8.847, 0.544], [7.509, 8.116, 7.946], [2.555, 9.955, 4.27], [0.881, 4.94, 8.953], [10.104, 5.062, 0.565], [4.335, 4.883, 3.825], [2.177, 4.561, 0.46], [1.369, 2.197, 5.018], [0.463, 1.581, 7.455], [2.078, 5.288, 4.89], [7.663, 10.253, 10.411], [7.95, 9.433, 2.734], [9.273, 6.45, 3.218], [4.701, 4.089, 1.431]], "Ta": [[1.567, 0.621, 8.619], [4.512, 3.575, 7.889], [0.544, 3.806, 10.476], [8.728, 9.307, 6.963], [7.302, 1.744, 5.85], [3.959, 9.624, 10.376]]}}, "run_times": ["melt and quench on the learned potential PET-MAD-S 1.6 (with VASP's single points, to correct its pressure), 6 runs (98 to 104 atoms): 5,066 to 7,711 s each on 4 vCPUs (AMD EPYC, Intel Xeon).", "r²SCAN+rVV10 relaxation in VASP, 6 runs (98 to 104 atoms): 325 to 2,796 s each on 16 vCPUs (AMD EPYC, Intel Xeon).", "r²SCAN response to a field in VASP, 4 runs (98 to 103 atoms): 1,797 to 2,887 s each on 16 vCPUs (AMD EPYC).", "r²SCAN+rVV10 force constants in VASP, 4 runs (98 to 103 atoms): 579 to 1,145 s each on 16 vCPUs (AMD EPYC, Intel Xeon).", "r²SCAN+rVV10 elastic constants in VASP, 6 runs (98 to 104 atoms): 930 to 1,733 s each on 16 vCPUs (AMD EPYC, Intel Xeon).", "HSE06 levels in VASP, 4 runs (98 to 103 atoms): 196 to 400 s each on 16 vCPUs (AMD EPYC, Intel Xeon).", "r²SCAN optical spectrum in VASP, 4 runs (98 to 103 atoms): 447 to 1,027 s each on 16 vCPUs (AMD EPYC, Intel Xeon)."]}